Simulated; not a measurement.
{"formula": "HfZrTiNi4As4", "space_group": "Pm", "property": "plasma frequency and Fermi velocity", "method": {"name": "r²SCAN", "program": "The DFT code and BoltzTraP2 26.3.1", "known_error": "In our tests on 28 metals, its plasma frequencies missed the measured ones by 13% in the median and were mostly too high, most of all in the magnets Fe and FeSn, at 1.7 and 2.6 times the measured."}, "notes": ["BoltzTraP2 interpolated the bands from 2379 irreducible k-points. The sums over the Fermi surface are at 300 K, without spin–orbit coupling. The plasma frequency is Drude's, unscreened. All electrons are taken to have one mean free path λ, which isn't calculated. Correlations that make electrons heavier are left out."], "caution": "Some of these results are doubtful; see the notes after them.", "values": {"plasma_frequency_eV": 0.93, "rms_fermi_velocity_1e5_m_per_s": 1.94, "resistivity_times_mean_free_path_1e-16_ohm_m2": 118, "lowest_plasma_frequency_eV": 0.64, "highest_plasma_frequency_eV": 1.14, "resistivity_times_mean_free_path_along_best_axis_1e-16_ohm_m2": 77.4, "resistivity_times_mean_free_path_along_worst_axis_1e-16_ohm_m2": 225}, "structure": {"cell": {"a": 6.288, "b": 3.759, "c": 7.168, "beta": 90.01}, "sites": [["Hf", "1a", 0, 0, 0], ["Zr", "1b", 0.0612, 0.5, 0.6201], ["Ti", "1a", 0.5093, 0, 0.1284], ["Ni", "1a", 0.3887, 0, 0.7504], ["Ni", "1a", 0.9088, 0, 0.3686], ["Ni", "1b", 0.1645, 0.5, 0.2497], ["Ni", "1b", 0.6819, 0.5, 0.8728], ["As", "1a", 0.3037, 0, 0.4259], ["As", "1a", 0.7554, 0, 0.6793], ["As", "1b", 0.3052, 0.5, 0.9393], ["As", "1b", 0.7744, 0.5, 0.2089]], "relaxed_in": "r²SCAN", "starting_structure": "a calculated one from the Open Quantum Materials Database"}, "ground_state": {"method": "r²SCAN", "program": "dft", "energy_above_hull_meV_per_atom": 14, "magnetic_order": "none"}, "notes_on_the_results": {"notes": ["The plasma frequency is 1.14 eV along b, 0.94 at 19° from [10−1] and 0.64 at 23° from the normal to the bc plane, with a root mean square of 0.93. On their own k-mesh, these sums have 0.14 states per eV and atom at the Fermi level.", "The resistivity times λ is 77.4 × 10⁻¹⁶ Ω m² along b, 123 at 20° from [10−1] and 225 at 21° from the normal to the bc plane, with a harmonic mean of 118.", "In this method it has few carriers, whose number rests on a slight overlap of the bands, so these figures are only rough."]}, "run_times": {"this_property": ["r²SCAN single point with band energies, 8 runs (11 atoms, 270 k-points): from 21 s (bands at 130 k-points) to 64 s (bands at 1,190 k-points) on 16 vCPUs, summing to 6.1 min.", "BoltzTraP2, band interpolation and Boltzmann transport, 4 runs (11 atoms): from 4 s (4 bands, 130 irreducible k-points) to 34 s (5 bands, 2,379 irreducible k-points) on 4 vCPUs (AMD EPYC), summing to 49 s.", "Together these used 1.7 vCPU-hours."]}}